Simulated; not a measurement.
{"subject": "a clean grain boundary", "material": "MgO (rock salt)", "boundary": "Σ3 (110)/(114)[1-10] asymmetric tilt boundary", "method": "Plane-wave PAW DFT in our DFT code, at 0 K, without vibrations or spin–orbit coupling. The cell is a periodic bicrystal of 132 atoms, with two equivalent boundaries about 17 Å apart. r²SCAN relaxed its atoms (to 0.01 eV/Å, from a shaken start in place of the program's test for saddles) and its third vector, with the other two held at r²SCAN's bulk lattice. The boundary's energy is the bicrystal's excess over the perfect crystal, on the same k-points in the plane. The work of separation is the energy to part one boundary into two faces in 2 times its repeat (as those in its own had no gap), so it has no plastic work and no larger reconstruction. The faces are as the cut leaves them, and may keep part of the boundary. r²SCAN relaxed the faces on a coarser mesh, and their energy is on one as fine as the bicrystal's. The values in HSE06 and PBEsol are single points on r²SCAN's structures, scaled evenly to each method's own bulk volume. The bicrystal's mesh has 12 k-points (8 in HSE06), a Gaussian smearing of 0.01 eV is extrapolated to none, and the smooth cutoff's middle is 540 eV in r²SCAN, 510 eV in HSE06 and 510 eV in PBEsol. The search for lower electronic states was on for these energies.", "search": "Potentials only proposed the structures. 1,188 trials, many with annealing, varied the grains' slide and the boundary's number of atoms, in repeats of up to 2 coincidence cells, at the crystal's own composition. Most ran on the learned potential NEP89, and the learned potential PET-MAD ranked the best. The first two searches, which were independent, ended on the same energy. r²SCAN relaxed 4 candidates, and this is the lowest that ended soundly, or the simplest within 0.003 J/m² plus 0.7% of it. The cut is the weakest that the potential found among 150 flat and wavy ones.", "lab_check": "Too few measurements could be compared to pass or fail our energies of oxides' boundaries. The mean error of r²SCAN was 0.83 J/m² for 2 loosely measured polycrystals, MgO and Al₂O₃ (45% of their size). Two or three ordered boundaries stood for each.", "our_tests": "These are of samples from all our crystals. Of 62 boundaries searched again, about three times as long and from other seeds, 4 fell by 3 to 5% in energy and no other by over 1%. In 30, grains 1.7 times as thick changed the energy by 1.3% on average (at most 6.5%), and the excess volume by 0.03 Å (10% of its mean). Relaxing 13 again, with no symmetry and the program's own tolerances and test for saddles, left 12 within 0.5%, while one grain of the other transformed. On six, VASP's r²SCAN was within 3% of our DFT code's in the work of separation, and in the energy within 4%, or 0.003 J/m² for a twin of 0.02.", "doubts": ["Its work of separation is an upper bound, as a larger repeat or a further search may find a weaker cut.", "Some of these results are doubtful; see the notes after them."], "geometry": {"disorientation_deg": 60.0, "lower_grain's_directions": {"x": "[1-10]", "y": "[00-1]"}, "r²SCAN_lattice_constants_A": [4.204, 4.204, 4.204], "in_series": ["the misorientation of the (111) twin, on other planes through [1-10], at 35.3° (the plane's inclination to (111))"]}, "boundary_energy_J_m2": {"r²SCAN": 2.082, "HSE06": 2.029, "PBEsol": 1.953}, "work_of_separation_J_m2": {"r²SCAN": 2.14, "HSE06": 1.92, "PBEsol": 2.0}, "agreement": "The methods agree on the sign of the boundary's energy, and span 6% of r²SCAN's value. The methods agree on the sign of the work of separation, and span 10% of r²SCAN's value.", "r²SCAN_plain_faces": {"about": "r²SCAN relaxed the perfect crystal's slab, 14 Å thick or more and in its smallest repeat, at the flat cut on this plane that the potential found weakest. Where the grains' planes differ, it's the mean of their two slabs. Those faces may be polar, and then lie far above the reconstructed ones that a real crystal would have. The work to those faces is the work of that cleaving less the boundary's energy.", "work_of_cleaving_the_perfect_crystal_J_m2": 5.16, "work_of_separation_to_those_faces_J_m2": 3.08}, "r²SCAN_form": {"about": "A bond joins unlike atoms within 2.63 Å, so any between like atoms go uncounted. An atom is disturbed if its nearest shells, of twelve or more atoms, lie, as a root mean square, over a tenth of the shortest bond from their places in either grain. A hole's radius is the distance from its middle to the nearest nucleus. Counts are for one boundary.", "excess_volume_A3_per_A2": 0.46, "repeat_in_coincidence_cells": 1, "repeat's_area_A2": 37.5, "the_boundary's_plane_is": "no mirror or glide plane", "disturbed_atoms_per_nm2": 53.4, "net_bonds_missing_per_nm2": 16.0, "bonds_cut_in_separation_per_nm2": 21.3, "shortest_distances_A": {"bicrystal": {"Mg–Mg": 2.54, "Mg–O": 1.86, "O–O": 2.8}, "bulk": {"Mg–Mg": 2.97, "Mg–O": 2.1, "O–O": 2.97}}, "roomiest_hole's_radius_A": {"bicrystal": 2.01, "bulk": 1.82}}, "r²SCAN_sites": {"about": "The 12 most disturbed of the boundary's unlike sites, and then the bulk's.", "columns": ["element", "height_over_the_boundary_A", "in_each_repeat", "bonds", "shortest_bond_A", "mean_bond_A", "voronoi_volume_A3", "bader_charge_e"], "rows": [["Mg", -0.29, 1, 4, 1.86, 1.94, 10.6, 1.71], ["O", -0.25, 1, 6, 2.02, 2.16, 9.9, -1.72], ["O", 1.23, 1, 5, 2.0, 2.04, 10.4, -1.72], ["Mg", -0.02, 1, 6, 2.0, 2.19, 10.3, 1.75], ["O", -1.86, 1, 5, 1.9, 2.01, 9.6, -1.72], ["O", -0.35, 1, 4, 1.86, 1.96, 11.3, -1.71], ["Mg", 0.13, 1, 6, 2.02, 2.13, 9.6, 1.74], ["Mg", -1.84, 1, 4, 1.9, 1.99, 11.0, 1.73], ["Mg", -1.64, 1, 6, 2.07, 2.11, 9.4, 1.74], ["O", 1.59, 1, 6, 1.95, 2.16, 9.9, -1.75], ["O", 2.81, 1, 5, 1.99, 2.04, 10.2, -1.73], ["Mg", 1.33, 1, 5, 1.97, 2.06, 10.1, 1.73], ["Mg", "bulk", null, 6, 2.1, 2.1, 9.3, 1.74], ["O", "bulk", null, 6, 2.1, 2.1, 9.3, -1.74]]}, "band_edges_eV": {"about": "The bicrystal's levels are of its sampled k-points alone, which can miss their extremes by tenths of an eV, and a level within about 0.05 eV of an edge can't be told from it. The grains' edges are the perfect crystal's, aligned by the potentials at the atoms in their middles, and where the grains differ, the edge nearer to midgap is taken, and their offset alone narrows the cell's gap. A level beyond its edge, or a gap wider than the crystal's, comes from that sampling or the thin grains, and means only that no level was found in the gap there.", "r²SCAN": {"gap": 3.44, "the_perfect_crystal's_gap": 5.69, "highest_filled_level_over_the_valence_edge": 0.66, "lowest_empty_level_over_the_conduction_edge": -1.27, "upper_grain's_edges_over_the_lower's": 0.32}, "HSE06": {"gap": 4.36, "the_perfect_crystal's_gap": 6.55, "highest_filled_level_over_the_valence_edge": 0.6, "lowest_empty_level_over_the_conduction_edge": -1.27, "upper_grain's_edges_over_the_lower's": 0.32}, "PBEsol": {"gap": 2.71, "the_perfect_crystal's_gap": 4.62, "highest_filled_level_over_the_valence_edge": 0.6, "lowest_empty_level_over_the_conduction_edge": -1.03, "upper_grain's_edges_over_the_lower's": 0.28}}, "r²SCAN_other_forms": [{"repeat_in_coincidence_cells": 2, "boundary_energy_J_m2": 2.071, "excess_volume_A3_per_A2": 0.69}, {"repeat_in_coincidence_cells": 1, "boundary_energy_J_m2": 2.093, "excess_volume_A3_per_A2": 0.55}], "r²SCAN_structure": {"about": "The relaxed bicrystal, in Cartesian Å. One boundary lies at z = 16.81, and the other at about 0.", "cell": [[2.973, 0.0, 0.0], [0.0, 12.611, 0.0], [0.0, 4.711, 33.623]], "atoms": ["Mg 0.74 5.18 0.05", "O 0.74 7.77 0.29", "Mg 0.74 1.35 0.33", "O 0.74 3.21 0.38", "O 2.23 0.80 1.50", "Mg 2.23 7.41 1.68", "Mg 2.23 3.35 1.70", "O 2.23 5.34 1.72", "Mg 2.23 11.43 1.87", "O 2.23 9.53 1.89", "Mg 0.74 5.33 3.18", "O 0.74 3.11 3.19", "Mg 0.74 9.41 3.21", "O 0.74 11.60 3.23", "Mg 0.74 1.04 3.24", "O 0.74 7.36 3.26", "O 2.23 1.05 4.67", "Mg 2.23 3.17 4.69", "O 2.23 5.24 4.69", "Mg 2.23 7.36 4.71", "Mg 2.23 11.54 4.74", "O 2.23 9.47 4.75", "O 0.74 3.14 6.17", "Mg 0.74 5.26 6.18", "Mg 0.74 1.06 6.19", "O 0.74 11.58 6.20", "Mg 0.74 9.45 6.21", "O 0.74 7.35 6.21", "O 2.23 13.66 7.67", "Mg 2.23 3.16 7.67", "O 2.23 5.25 7.67", "Mg 2.23 7.35 7.68", "Mg 2.23 11.56 7.69", "O 2.23 9.46 7.70", "O 0.74 3.15 9.15", "Mg 0.74 13.67 9.16", "Mg 0.74 5.26 9.16", "O 0.74 7.36 9.18", "Mg 0.74 9.45 9.18", "O 0.74 11.56 9.18", "O 2.23 5.26 10.64", "Mg 2.23 3.16 10.64", "O 2.23 13.65 10.64", "Mg 2.23 11.55 10.66", "Mg 2.23 7.35 10.67", "O 2.23 9.47 10.67", "O 0.74 3.14 12.09", "Mg 0.74 13.68 12.10", "Mg 0.74 5.25 12.14", "O 0.74 7.37 12.15", "Mg 0.74 9.44 12.16", "O 0.74 11.57 12.18", "O 2.23 5.25 13.59", "Mg 2.23 11.57 13.61", "O 2.23 13.62 13.62", "Mg 2.23 3.21 13.63", "O 2.23 9.51 13.66", "Mg 2.23 7.28 13.67", "O 0.74 3.09 14.95", "Mg 0.74 13.80 14.98", "O 0.74 7.27 15.12", "Mg 0.74 9.26 15.15", "Mg 0.74 5.20 15.17", "O 0.74 11.81 15.34", "O 2.23 9.40 16.46", "Mg 2.23 11.26 16.52", "O 2.23 4.84 16.56", "Mg 2.23 7.43 16.79", "Mg 0.74 3.39 16.95", "O 2.23 14.43 17.38", "O 0.74 6.85 18.05", "Mg 0.74 13.28 18.15", "O 2.23 11.79 18.40", "Mg 2.23 5.47 18.48", "O 0.74 4.00 19.00", "Mg 0.74 10.28 19.09", "Mg 2.23 15.34 19.56", "O 2.23 9.07 19.62", "Mg 0.74 7.62 19.89", "O 0.74 13.89 20.02", "O 2.23 6.18 20.50", "Mg 2.23 12.49 20.58", "Mg 0.74 4.83 21.00", "O 0.74 11.15 21.01", "O 2.23 3.39 21.51", "Mg 2.23 9.68 21.54", "O 0.74 8.31 22.03", "Mg 0.74 14.63 22.04", "Mg 2.23 6.91 22.47", "O 2.23 13.22 22.51", "O 0.74 5.50 23.00", "Mg 0.74 11.81 23.03", "Mg 2.23 4.12 23.49", "O 2.23 10.42 23.50", "O 0.74 15.32 24.00", "Mg 0.74 9.00 24.00", "O 2.23 7.61 24.50", "Mg 2.23 13.91 24.50", "Mg 0.74 6.22 24.97", "O 0.74 12.52 24.99", "O 2.23 4.80 25.48", "Mg 2.23 11.11 25.50", "Mg 0.74 16.02 25.97", "O 0.74 9.72 25.97", "Mg 2.23 8.32 26.47", "O 2.23 14.62 26.47", "O 0.74 6.90 26.97", "Mg 0.74 13.20 26.98", "Mg 2.23 5.52 27.44", "O 2.23 11.82 27.47", "O 0.74 4.10 27.96", "Mg 0.74 10.41 28.00", "Mg 2.23 15.31 28.43", "O 2.23 9.02 28.44", "Mg 0.74 7.64 28.93", "O 0.74 13.93 28.96", "O 2.23 6.17 29.46", "Mg 2.23 12.49 29.47", "Mg 0.74 4.83 29.89", "O 0.74 11.15 29.97", "O 2.23 16.04 30.45", "Mg 2.23 9.70 30.58", "O 0.74 8.25 30.85", "Mg 0.74 14.59 30.91", "Mg 2.23 7.04 31.38", "O 2.23 13.32 31.47", "Mg 0.74 11.86 31.99", "O 0.74 5.54 32.07", "Mg 2.23 16.65 32.32", "O 2.23 10.47 32.42", "O 0.74 15.51 33.09", "Mg 2.23 13.93 33.52"]}, "notes_on_the_results": {"doubts": ["Its faces are lower in a repeat twice as long, in which polar ones can be neutral, and the work is to those. "]}, "run_times": ["search for the boundary's low forms, on the learned potential NEP89 (in LAMMPS) and the learned potential PET-MAD, 2 runs: 1,324 to 1,330 s each on 16 vCPUs (Intel Xeon).", "r²SCAN relaxation of the bulk, in our DFT code (2 atoms): 5 s on 16 vCPUs (AMD EPYC).", "r²SCAN relaxation of one form of the boundary, with single points of it and of the perfect crystal, in our DFT code, 3 runs (126 to 132 atoms): 130 to 205 s each on 16 vCPUs (AMD EPYC, Intel Xeon).", "r²SCAN relaxation of one form of the boundary, with single points of it and of the perfect crystal, in our DFT code (264 atoms): 297 s on 32 vCPUs (AMD EPYC).", "r²SCAN single points of the bicrystal and the perfect crystal, in our DFT code (132 atoms): 367 s on 16 vCPUs (Intel Xeon).", "search for the weakest cut, on the learned potential PET-MAD, 2 runs (132 to 264 atoms): 112 to 278 s each on 16 vCPUs (AMD EPYC).", "r²SCAN relaxation and single point of the cleaved cell, in our DFT code, 2 runs (132 atoms): 2,102 to 2,845 s each on 16 vCPUs (AMD EPYC, Intel Xeon).", "r²SCAN relaxation and single point of the cleaved cell, in our DFT code, 2 runs (58 to 264 atoms): 29 to 78 s each on one H100.", "HSE06 relaxation of the bulk, in our DFT code (2 atoms): 25 s on 16 vCPUs (AMD EPYC).", "HSE06 single points of the bicrystal and the perfect crystal, in our DFT code (132 atoms): 91 s on one H100.", "HSE06 single point of the cleaved cell, in our DFT code (264 atoms): 100 s on one H100.", "PBEsol relaxation of the bulk, in our DFT code (2 atoms): 5 s on 16 vCPUs (AMD EPYC).", "PBEsol single points of the bicrystal and the perfect crystal, in our DFT code (132 atoms): 17 s on one H100.", "PBEsol single point of the cleaved cell, in our DFT code (264 atoms): 16 s on one H100.", "r²SCAN single points of the bicrystal and the perfect crystal, in our DFT code, 2 runs (126 to 264 atoms): 17 to 19 s each on one H100.", "search for the perfect crystal's weakest flat cut, on the learned potential PET-MAD (20 atoms): 29 s on 8 vCPUs (Intel Xeon).", "r²SCAN relaxation and single point of the cleaved cell, in our DFT code (20 atoms): 44 s on 8 vCPUs (Intel Xeon)."]}